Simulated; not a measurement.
{"formula": "MgNi2Cu", "space_group": "I4/mmm", "property": "optical response and colour of a metal", "method": {"name": "r²SCAN", "program": "dft", "known_error": "In our tests on 21 metals, its reflectance near 633 nm missed the measured one by 4 percentage points in the median, but by 19 to 28 in copper, TiN and AuAl₂, and in an earlier test by 38 in VN."}, "notes": ["The spectrum is that of independent particles, without local fields or spin–orbit coupling. The free electrons' damping isn't calculated, but taken as 0.1 eV. The transitions between bands are smeared by 0.1 eV, and their lifetimes, which would smooth peaks and dips, are left out.", "A reflectance is a flat surface's at normal incidence, and the colour is that of its mirror reflection in daylight. They and ε are means over polarisations. The film is free-standing and has that mean ε, and the sunlight is AM1.5G. The sphere is far smaller than the wavelength, and a value for a range is a mean over photon energy.", "r²SCAN puts the filled d bands of Cu too high, so any transitions from them begin too low, in a true metal by some tenths of an eV.", "The lowest plasmon is taken as the first energy at which ε₁ rises through zero with an ε₂ under 2, or under 5 if that zero is sharp. The strongest peak of energy loss can lie far higher. Over 8 eV ε₁ often grazes zero, so the plasmon can be many eV wide, and another zero could have counted. Its energy hasn't been tested against measurement."], "values": {"unscreened_plasma_energy_of_free_electrons_eV": 5.49, "least_unscreened_plasma_energy_over_polarisations_eV": 5.32, "polarisation_of_plasmon_and_onset": "none, as they are those of the mean ε", "lowest_plasmon_eV": 9.84, "interband_onset_eV": null, "reflectance_percent": {"450 nm": 52, "550 nm": 55, "633 nm": 59, "650 nm": 60}, "permittivity_at_633_nm": {"ε1": -6.3, "ε2": 16}, "interband_ε2": {"0.5 eV": 52, "0.75 eV": 34, "1 eV": 25, "1.25 eV": 21, "1.5 eV": 22, "2 eV": 15, "3 eV": 10, "5 eV": 7.1}, "plasmonic_quality_−ε1/ε2_at_633_nm": 0.4, "colour_CIELAB": {"L*": 79, "a*": 1, "b*": 4, "C*": 4}, "sunlight_absorbed_by_an_opaque_piece_percent": 37, "daylight_through_a_10_nm_film_percent": 29, "width_of_hyperbolic_range_eV": 0.0, "absorption_of_a_small_sphere_in_water_um2_per_um3": {"400 to 700 nm": 20, "700 to 1350 nm": 5.6}, "mean_interband_ε2_from_800_to_2500_nm": 28}, "structure": {"cell": {"a": 3.705, "c": 7.014}, "sites": [["Mg", "2a", 0, 0, 0], ["Ni", "4d", 0, 0.5, 0.25], ["Cu", "2b", 0, 0, 0.5]], "relaxed_in": "r²SCAN", "starting_structure": "a calculated one from the Alexandria database"}, "ground_state": {"method": "r²SCAN", "program": "dft", "energy_above_hull_meV_per_atom": 122, "magnetic_order": "none"}, "notes_on_the_results": {"notes": ["The free electrons' plasma energy is 5.49 eV (5.3 across c and 5.8 along c). The mean ε₁ first rises through zero at 3.88 eV, but with an ε₂ of 7.4 that is too damped to count as a plasmon. The lowest zero that is sharp, or has little loss, is the plasmon at 9.84 eV.", "Up to 8 eV, the mean ε₂ of the transitions between bands has a local peak of 11 at 4.2 eV. It is already over 1 at 0.3 eV, the lowest energy that is looked at, so no onset is given. A clear window, in which it stays under 1 just above the plasmon, is looked for only where the plasmon lies under 5 eV.", "At 633 nm, depending on the polarisation, it reflects 58% across c and 63% along c, a contrast of 5 points.", "Between 0.5 and 5 eV, a small sphere of it in water absorbs with its most prominent peak at 3.76 eV, where its cross-section for each volume is 49 μm² per μm³ and ε is −1.5 + 7.5i for the polarisation that absorbs most. By 5 eV that cross-section has risen further, to 78. The sphere's plasmon needs ε₁ near −3.5 and a small ε₂."]}, "run_times": {"this_property": ["r²SCAN single point with independent-particle optics (4 atoms, 1,152 k-points, 288-point k-mesh for the optics, 61 bands, k·p interpolation between the k-points): 76 s on 4 vCPUs (Intel Xeon)."]}}